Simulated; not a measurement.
{"formula": "Ca4PtBiO", "space_group": "I4mm", "property": "relaxed structure and formation energy", "method": {"name": "r²SCAN+rVV10", "program": "dft"}, "notes": ["A learned potential took the relaxation's first steps, and DFT finished it. No distortion of lower symmetry was looked for, except any that an order of spins or orbitals brings, so the crystal may be unstable against one.", "The values with spin–orbit coupling rest on a further run, with no atom moved. All the others leave it out. In our tests on four compounds of Pb, formation energies lay 0.12 eV per atom below measured enthalpies on average without the coupling, and 0.03 below with it.", "The hull is built from a list of measured and predicted phases of these elements, in the same method. Most of those were relaxed by a learned potential and then loosely by DFT, which in a few left the potential's cell as it was.", "In our tests the cohesive energies of 22 transition metals missed by 0.4 eV per atom on average, and a compound carries its elements' errors in proportion.", "Without spin–orbit coupling, which lowers free atoms of Tl, Pb, Bi and Po, the cohesive energy is too high.", "The states at the Fermi level are averaged over about 0.1 eV.", "A label such as Ca1 counts that element's sites, in the structure's order.", "The formation energy is relative to fcc Ca, fcc Pt, rhombohedral Bi and O₂ molecules.", "Our list of phases has no other structure of this formula, so none was compared."], "values": {"formation_energy_eV_per_atom": -1.55, "energy_above_hull_meV_per_atom": 106, "cohesive_energy_eV_per_atom": 4.46, "band_gap_eV": 0.0, "states_at_fermi_level_per_eV_per_atom": 0.39, "unenhanced_sommerfeld_coefficient_mJ_per_K2_per_mol_of_atoms": 0.92, "density_g_per_cm3": 5.69, "volume_Å3_per_atom": 24.19, "magnetic_order": "none", "formation_energy_with_spin_orbit_eV_per_atom": -1.525, "band_gap_with_spin_orbit_eV": 0.0, "states_at_fermi_level_with_spin_orbit_per_eV_per_atom": 0.36, "dimensions_of_bonding": 3, "is_polar": true, "nearest_neighbours_Å": {"Ca–O": 2.31, "Ca–Pt": 2.85, "Ca–Bi": 3.17}, "neighbours": {"Ca1": "1 O at 2.32 Å, 1 Bi at 3.17 Å and 4 Pt at 3.29 Å", "Ca2": "1 Pt at 2.85 Å, 1 O at 3.26 Å and 4 Bi at 3.35 Å", "Ca3": "2 O at 2.31 Å (173° apart), 2 Pt at 3.06 Å, 4 Ca at 3.26 Å and 2 Bi at 3.27 Å", "Pt": "9 Ca (1 at 2.85, 4 at 3.06 and 4 at 3.29 Å)", "Bi": "9 Ca (1 at 3.17, 4 at 3.27 and 4 at 3.35 Å)", "O": "6 Ca (4 at 2.31, 1 at 2.32 and 1 at 3.26 Å) [OCa₅ square pyramid]"}, "lowest_mixture_of_other_formulas": [{"formula": "Ca4Bi2O", "space_group": "I4/mmm", "share_of_atoms": 0.5, "formation_energy_eV_per_atom": -1.757, "structure_is_from": "the Materials Project"}, {"formula": "Ca3Pt2", "space_group": "R-3", "share_of_atoms": 0.357, "formation_energy_eV_per_atom": -0.867, "structure_is_from": "the Materials Project"}, {"formula": "CaO", "space_group": "Fm-3m", "share_of_atoms": 0.143, "formation_energy_eV_per_atom": -3.28, "structure_is_from": "the Materials Project"}], "energy_above_that_mixture_meV_per_atom": 106}, "structure": {"cell": {"a": 4.61, "c": 15.936}, "sites": [["Ca", "2a", 0, 0, 0], ["Ca", "2a", 0, 0, 0.3502], ["Ca", "4b", 0, 0.5, 0.1552], ["Pt", "2a", 0, 0, 0.5288], ["Bi", "2a", 0, 0, 0.8008], ["O", "2a", 0, 0, 0.1459]], "relaxed_in": "r²SCAN+rVV10", "before_relaxation": {"source": "a calculated one from the Alexandria database", "space_group": "I4mm", "cell": {"a": 4.661, "c": 16.251}, "sites": [["Ca", "2a", 0, 0, 0], ["Ca", "2a", 0, 0, 0.352], ["Ca", "4b", 0, 0.5, 0.1549], ["Pt", "2a", 0, 0, 0.5296], ["Bi", "2a", 0, 0, 0.801], ["O", "2a", 0, 0, 0.1433]]}}, "notes_on_the_results": {"notes": ["No moments survive from a start with parallel spins."], "on_the_method": {"known_error": "On compounds with a large volume per atom in our tests, it missed measured formation enthalpies by 0.06 eV per atom and volumes by 1.7% on average. Its competing phases and elements may have used any of our builds. Put on one zero, their energies agreed within 0.13 meV per atom in nine of ten, but about one magnetic run in fifty ended in another state."}}, "run_times": {"relaxation_and_ground_state": ["The learned potential PET-MAD, first guess at the structure, which DFT may not use (7 atoms): 15 s on 4 vCPUs (AMD EPYC).", "r²SCAN+rVV10 single point, 4 runs (7 atoms): from 10 s (243 k-points, light settings) to 26 s (512 k-points) on 4 vCPUs (Intel Xeon), summing to 70 s.", "r²SCAN+rVV10 relaxation (7 atoms, 243 k-points, 6 steps): 7 s on 16 vCPUs (AMD EPYC).", "r²SCAN+rVV10 single point with band energies (7 atoms, 288 k-points, bands at 128 k-points): 6 s on 16 vCPUs (AMD EPYC).", "r²SCAN+rVV10 single point with density of states (7 atoms, 147 k-points, 1,176-point k-mesh for the density of states): 25 s on 4 vCPUs (Intel Xeon).", "r²SCAN+rVV10+SOC single point with density of states (7 atoms, 147 k-points, 1,176-point k-mesh for the density of states): 43 s on 16 vCPUs (Intel Xeon).", "Together these used 22 vCPU-minutes."]}}